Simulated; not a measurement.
{"formula": "YNi2", "space_group": "P6/mmm", "property": "relaxed structure and formation energy", "method": {"name": "r²SCAN", "program": "dft", "known_error": "On magnetic metals in our tests, it missed measured formation enthalpies by 0.08 eV per atom and volumes by 2% on average. Its competing phases and elements may have used any of our builds. Put on one zero, their energies agreed within 0.13 meV per atom in nine of ten, but about one magnetic run in fifty ended in another state."}, "notes": ["A learned potential took the relaxation's first steps, and DFT finished it. No distortion of lower symmetry was looked for, except any that an order of spins or orbitals brings, so the crystal may be unstable against one.", "The hull is built from a list of measured and predicted phases of these elements, in the same method. Most of those were relaxed by a learned potential and then loosely by DFT, which in a few left the potential's cell as it was.", "In our tests the cohesive energies of 22 transition metals missed by 0.4 eV per atom on average, and a compound carries its elements' errors in proportion.", "The states at the Fermi level are averaged over about 0.1 eV.", "The formation energy is relative to hcp Y (ferromagnetic in r²SCAN, unlike the real metal; the moments lower that metal by about 40 meV per Y atom) and ferromagnetic fcc Ni."], "caution": "Some of these results are doubtful; see the notes after them.", "structure": {"cell": {"a": 3.94, "c": 3.81}, "sites": [["Y", "1a", 0, 0, 0], ["Ni", "2d", "1/3", "2/3", 0.5]], "relaxed_in": "r²SCAN", "before_relaxation": {"source": "a calculated one from the Alexandria database", "space_group": "P6/mmm", "cell": {"a": 4.017, "c": 3.723}, "sites": [["Y", "1a", 0, 0, 0], ["Ni", "2d", "1/3", "2/3", 0.5]]}}, "values": {"formation_energy_eV_per_atom": -0.343, "energy_above_hull_meV_per_atom": 28, "cohesive_energy_eV_per_atom": 4.82, "band_gap_eV": 0.0, "states_at_fermi_level_per_eV_per_atom": 0.35, "unenhanced_sommerfeld_coefficient_mJ_per_K2_per_mol_of_atoms": 0.81, "density_g_per_cm3": 6.69, "volume_Å3_per_atom": 17.07, "magnetic_order": "antiferromagnetic", "kind_of_order_is_decided_in_this_method": true, "net_moment_μB_per_formula_unit": 0.0, "dimensions_of_bonding": 3, "is_polar": false, "nearest_neighbours_Å": {"Ni–Ni": 2.27, "Y–Ni": 2.97}, "neighbours": {"Y": "12 Ni at 2.97 Å", "Ni": "3 Ni at 2.27 Å and 6 Y at 2.97 Å"}, "shortest_distances_of_other_pairs_Å": {"Y–Y": 3.81}, "lowest_mixture_of_other_formulas": [{"formula": "Y15Ni32", "space_group": "F-43m", "share_of_atoms": 0.922, "formation_energy_eV_per_atom": -0.371, "structure_is_from": "the Materials Project"}, {"formula": "YNi", "space_group": "Pnma", "share_of_atoms": 0.078, "formation_energy_eV_per_atom": -0.374, "structure_is_from": "the Materials Project"}], "energy_above_that_mixture_meV_per_atom": 28}, "measured": ["Measured on YNi2 (Fd-3m): volume 15.04 Å³/atom (diffraction).", "Measured on YNi2 (Fd-3m): volume 15.43 Å³/atom (diffraction)."], "notes_on_the_results": {"notes": ["Another structure of this formula, one from the Materials Project in space group Fd-3m, lies 23 meV per atom below the crystal. That structure has a formation energy of −0.366 eV per atom and 15.0 Å³ per atom, and is listed with 6 atoms in its primitive cell. On its own mesh of k-points, that structure's gap is zero in r²SCAN. The Materials Project or the COD lists a sample in that space group.", "DFT often gives a metal weak moments that the real one lacks, so this one's may not be real."]}, "run_times": {"relaxation_and_ground_state": ["The learned potential PET-OMat, first guess at the structure, which DFT may not use (3 atoms): 8 s on 4 vCPUs (Intel Xeon).", "r²SCAN single point, 7 runs: from 4 s (3 atoms, 10×10×10 k-mesh, spin-polarised, light settings) to 25 s (6 atoms, 500 k-points, spin-polarised, light settings) on 4 vCPUs (AMD EPYC), summing to 82 s.", "r²SCAN single point, 2 runs (spin-polarised): 14 s (6 atoms, 2,601 k-points) and 26 s (12 atoms, 360 k-points, light settings) on 16 vCPUs.", "r²SCAN relaxation (3 atoms, 10×10×10 k-mesh, spin-polarised, 6 steps): 16 s on 4 vCPUs (AMD EPYC).", "r²SCAN relaxation, 3 runs (spin-polarised, 5 steps): from 11 s (3 atoms, 17×17×17 k-mesh) to 19 s (6 atoms, 2,601 k-points) on 16 vCPUs (AMD EPYC), summing to 43 s.", "r²SCAN single point, 4 runs (spin-polarised, light settings): from 13 s to 97 s (both of those: 6 atoms, 500 k-points) on 4 vCPUs (AMD EPYC), summing to 3.0 min.", "r²SCAN single point with band energies (6 atoms, 2,601 k-points, bands at 189 k-points, spin-polarised): 25 s on 16 vCPUs (Intel Xeon).", "Together these used 48 vCPU-minutes."]}}